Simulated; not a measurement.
{"formula": "P", "space_group": "P-1", "property": "infrared spectrum", "method": {"name": "r²SCAN+rVV10, from the harmonic vibrations at Γ and the Born charges, with the response to a field in r²SCAN", "program": "dft", "known_error": "In our tests of r²SCAN on 200 measured infrared and Raman lines of 41 crystals, half of the frequencies were within 1.6% and nine in ten within 7%, soft ones worst, but no intensity was compared with a measurement."}, "notes": ["By symmetry, the optical modes are 63Ag, seen in Raman spectra alone; and 60Au, seen in infrared spectra alone.", "Only a few kinds of bond are examined in naming a mode's motion, so it may also stretch others.", "The remaining notes are on the crystal's structure and ground state.", "The gap in r²SCAN+rVV10 is typically 20 to 30% too narrow, by our tests."], "caution": "Some of these results are doubtful; see the notes after them.", "structure": {"cell": {"a": 7.134, "b": 11.684, "c": 12.376, "alpha": 105.01, "beta": 107.13, "gamma": 96.34}, "sites": [["P", "2i", 0.0042, 0.4296, 0.3366], ["P", "2i", 0.0362, 0.9495, 0.4209], ["P", "2i", 0.0379, 0.1029, 0.3457], ["P", "2i", 0.0369, 0.4732, 0.7955], ["P", "2i", 0.0467, 0.9887, 0.8463], ["P", "2i", 0.0822, 0.4172, 0.0656], ["P", "2i", 0.1193, 0.8342, 0.9082], ["P", "2i", 0.181, 0.2699, 0.1344], ["P", "2i", 0.2305, 0.6585, 0.3328], ["P", "2i", 0.2344, 0.8273, 0.6478], ["P", "2i", 0.2422, 0.7243, 0.7733], ["P", "2i", 0.2506, 0.1858, 0.6565], ["P", "2i", 0.2574, 0.7756, 0.2233], ["P", "2i", 0.2898, 0.3689, 0.3291], ["P", "2i", 0.2981, 0.2406, 0.8481], ["P", "2i", 0.3635, 0.0808, 0.9054], ["P", "2i", 0.3842, 0.6705, 0.089], ["P", "2i", 0.4038, 0.499, 0.129], ["P", "2i", 0.4627, 0.5449, 0.3249], ["P", "2i", 0.4889, 0.9737, 0.7723], ["P", "2i", 0.489, 0.0825, 0.65]], "relaxed_in": "r²SCAN+rVV10", "starting_structure": "a calculated one from the Materials Project"}, "values": {"infrared_active_lines": 60, "strongest_line_cm-1": 200, "its_intensity_km_per_mol": 1.34, "total_intensity_km_per_mol": 9.59, "highest_polar_longitudinal_frequency_cm-1": 476, "lines": [{"frequency_cm-1": 39, "symmetry": "Ag", "relative_intensity": null, "raman_active": true}, {"frequency_cm-1": 40, "symmetry": "Ag", "relative_intensity": null, "raman_active": true}, {"frequency_cm-1": 41, "symmetry": "Au", "relative_intensity": 15, "raman_active": false}, {"frequency_cm-1": 55, "symmetry": "Au", "relative_intensity": 2, "raman_active": false}, {"frequency_cm-1": 60, "symmetry": "Ag", "relative_intensity": null, "raman_active": true}, {"frequency_cm-1": 61, "symmetry": "Au", "relative_intensity": 4, "raman_active": false}, {"frequency_cm-1": 68, "symmetry": "Ag", "relative_intensity": null, "raman_active": true}, {"frequency_cm-1": 72, "symmetry": "Ag", "relative_intensity": null, "raman_active": true}, {"frequency_cm-1": 76, "symmetry": "Au", "relative_intensity": 0, "raman_active": false}, {"frequency_cm-1": 82, "symmetry": "Ag", "relative_intensity": null, "raman_active": true}, {"frequency_cm-1": 85, "symmetry": "Au", "relative_intensity": 0, "raman_active": false}, {"frequency_cm-1": 89, "symmetry": "Ag", "relative_intensity": null, "raman_active": true}, {"frequency_cm-1": 92, "symmetry": "Ag", "relative_intensity": null, "raman_active": true}, {"frequency_cm-1": 92, "symmetry": "Au", "relative_intensity": 2, "raman_active": false}, {"frequency_cm-1": 101, "symmetry": "Au", "relative_intensity": 0, "raman_active": false}, {"frequency_cm-1": 105, "symmetry": "Ag", "relative_intensity": null, "raman_active": true}, {"frequency_cm-1": 114, "symmetry": "Ag", "relative_intensity": null, "raman_active": true}, {"frequency_cm-1": 116, "symmetry": "Ag", "relative_intensity": null, "raman_active": true}, {"frequency_cm-1": 120, "symmetry": "Au", "relative_intensity": 2, "raman_active": false}, {"frequency_cm-1": 133, "symmetry": "Au", "relative_intensity": 12, "raman_active": false}, {"frequency_cm-1": 143, "symmetry": "Ag", "relative_intensity": null, "raman_active": true}, {"frequency_cm-1": 144, "symmetry": "Au", "relative_intensity": 0, "raman_active": false}, {"frequency_cm-1": 145, "symmetry": "Ag", "relative_intensity": null, "raman_active": true}, {"frequency_cm-1": 149, "symmetry": "Au", "relative_intensity": 18, "raman_active": false}, {"frequency_cm-1": 163, "symmetry": "Au", "relative_intensity": 0, "raman_active": false}, {"frequency_cm-1": 164, "symmetry": "Ag", "relative_intensity": null, "raman_active": true}, {"frequency_cm-1": 167, "symmetry": "Au", "relative_intensity": 22, "raman_active": false}, {"frequency_cm-1": 169, "symmetry": "Ag", "relative_intensity": null, "raman_active": true}, {"frequency_cm-1": 178, "symmetry": "Ag", "relative_intensity": null, "raman_active": true}, {"frequency_cm-1": 183, "symmetry": "Au", "relative_intensity": 2, "raman_active": false}, {"frequency_cm-1": 200, "symmetry": "Au", "relative_intensity": 100, "raman_active": false}, {"frequency_cm-1": 206, "symmetry": "Au", "relative_intensity": 39, "raman_active": false}, {"frequency_cm-1": 206, "symmetry": "Ag", "relative_intensity": null, "raman_active": true}, {"frequency_cm-1": 211, "symmetry": "Ag", "relative_intensity": null, "raman_active": true}, {"frequency_cm-1": 228, "symmetry": "Au", "relative_intensity": 9, "raman_active": false}, {"frequency_cm-1": 230, "symmetry": "Ag", "relative_intensity": null, "raman_active": true}, {"frequency_cm-1": 234, "symmetry": "Au", "relative_intensity": 0, "raman_active": false}, {"frequency_cm-1": 239, "symmetry": "Ag", "relative_intensity": null, "raman_active": true}, {"frequency_cm-1": 241, "symmetry": "Au", "relative_intensity": 15, "raman_active": false}, {"frequency_cm-1": 241, "symmetry": "Ag", "relative_intensity": null, "raman_active": true}, {"frequency_cm-1": 241, "symmetry": "Au", "relative_intensity": 3, "raman_active": false}, {"frequency_cm-1": 247, "symmetry": "Au", "relative_intensity": 1, "raman_active": false}, {"frequency_cm-1": 247, "symmetry": "Ag", "relative_intensity": null, "raman_active": true}, {"frequency_cm-1": 251, "symmetry": "Ag", "relative_intensity": null, "raman_active": true}, {"frequency_cm-1": 259, "symmetry": "Au", "relative_intensity": 82, "raman_active": false}, {"frequency_cm-1": 263, "symmetry": "Ag", "relative_intensity": null, "raman_active": true}, {"frequency_cm-1": 264, "symmetry": "Au", "relative_intensity": 8, "raman_active": false}, {"frequency_cm-1": 265, "symmetry": "Ag", "relative_intensity": null, "raman_active": true}, {"frequency_cm-1": 270, "symmetry": "Ag", "relative_intensity": null, "raman_active": true}, {"frequency_cm-1": 271, "symmetry": "Au", "relative_intensity": 7, "raman_active": false}, {"frequency_cm-1": 274, "symmetry": "Au", "relative_intensity": 8, "raman_active": false}, {"frequency_cm-1": 279, "symmetry": "Ag", "relative_intensity": null, "raman_active": true}, {"frequency_cm-1": 282, "symmetry": "Au", "relative_intensity": 4, "raman_active": false}, {"frequency_cm-1": 284, "symmetry": "Ag", "relative_intensity": null, "raman_active": true}, {"frequency_cm-1": 286, "symmetry": "Au", "relative_intensity": 15, "raman_active": false}, {"frequency_cm-1": 286, "symmetry": "Ag", "relative_intensity": null, "raman_active": true}, {"frequency_cm-1": 297, "symmetry": "Au", "relative_intensity": 36, "raman_active": false}, {"frequency_cm-1": 299, "symmetry": "Au", "relative_intensity": 5, "raman_active": false}, {"frequency_cm-1": 299, "symmetry": "Ag", "relative_intensity": null, "raman_active": true}, {"frequency_cm-1": 307, "symmetry": "Ag", "relative_intensity": null, "raman_active": true}, {"frequency_cm-1": 343, "symmetry": "Au", "relative_intensity": 4, "raman_active": false, "motion": "stretches P–P"}, {"frequency_cm-1": 344, "symmetry": "Ag", "relative_intensity": null, "raman_active": true, "motion": "stretches P–P"}, {"frequency_cm-1": 347, "symmetry": "Au", "relative_intensity": 6, "raman_active": false, "motion": "stretches P–P"}, {"frequency_cm-1": 348, "symmetry": "Ag", "relative_intensity": null, "raman_active": true, "motion": "stretches P–P"}, {"frequency_cm-1": 350, "symmetry": "Ag", "relative_intensity": null, "raman_active": true, "motion": "stretches P–P"}, {"frequency_cm-1": 350, "symmetry": "Au", "relative_intensity": 14, "raman_active": false, "motion": "stretches P–P"}, {"frequency_cm-1": 353, "symmetry": "Au", "relative_intensity": 10, "raman_active": false, "motion": "stretches P–P"}, {"frequency_cm-1": 356, "symmetry": "Ag", "relative_intensity": null, "raman_active": true, "motion": "stretches P–P"}, {"frequency_cm-1": 367, "symmetry": "Au", "relative_intensity": 0, "raman_active": false, "motion": "stretches P–P"}, {"frequency_cm-1": 368, "symmetry": "Ag", "relative_intensity": null, "raman_active": true, "motion": "stretches P–P"}, {"frequency_cm-1": 368, "symmetry": "Au", "relative_intensity": 5, "raman_active": false, "motion": "stretches P–P"}, {"frequency_cm-1": 370, "symmetry": "Ag", "relative_intensity": null, "raman_active": true, "motion": "stretches P–P"}, {"frequency_cm-1": 373, "symmetry": "Au", "relative_intensity": 13, "raman_active": false, "motion": "stretches P–P"}, {"frequency_cm-1": 374, "symmetry": "Ag", "relative_intensity": null, "raman_active": true, "motion": "stretches P–P"}, {"frequency_cm-1": 380, "symmetry": "Ag", "relative_intensity": null, "raman_active": true, "motion": "stretches P–P"}, {"frequency_cm-1": 380, "symmetry": "Au", "relative_intensity": 2, "raman_active": false, "motion": "stretches P–P"}, {"frequency_cm-1": 384, "symmetry": "Au", "relative_intensity": 2, "raman_active": false, "motion": "stretches P–P"}, {"frequency_cm-1": 385, "symmetry": "Ag", "relative_intensity": null, "raman_active": true, "motion": "stretches P–P"}, {"frequency_cm-1": 387, "symmetry": "Au", "relative_intensity": 8, "raman_active": false, "motion": "stretches P–P"}, {"frequency_cm-1": 388, "symmetry": "Ag", "relative_intensity": null, "raman_active": true, "motion": "stretches P–P"}, {"frequency_cm-1": 390, "symmetry": "Au", "relative_intensity": 0, "raman_active": false, "motion": "stretches P–P"}, {"frequency_cm-1": 391, "symmetry": "Ag", "relative_intensity": null, "raman_active": true, "motion": "stretches P–P"}, {"frequency_cm-1": 398, "symmetry": "Au", "relative_intensity": 20, "raman_active": false, "motion": "stretches P–P"}, {"frequency_cm-1": 400, "symmetry": "Ag", "relative_intensity": null, "raman_active": true, "motion": "stretches P–P"}, {"frequency_cm-1": 407, "symmetry": "Au", "relative_intensity": 0, "raman_active": false, "motion": "stretches P–P"}, {"frequency_cm-1": 408, "symmetry": "Ag", "relative_intensity": null, "raman_active": true, "motion": "stretches P–P"}, {"frequency_cm-1": 410, "symmetry": "Au", "relative_intensity": 13, "raman_active": false, "motion": "stretches P–P"}, {"frequency_cm-1": 410, "symmetry": "Ag", "relative_intensity": null, "raman_active": true, "motion": "stretches P–P"}, {"frequency_cm-1": 416, "symmetry": "Ag", "relative_intensity": null, "raman_active": true, "motion": "stretches P–P"}, {"frequency_cm-1": 419, "symmetry": "Au", "relative_intensity": 8, "raman_active": false, "motion": "stretches P–P"}, {"frequency_cm-1": 419, "symmetry": "Ag", "relative_intensity": null, "raman_active": true, "motion": "stretches P–P"}, {"frequency_cm-1": 424, "symmetry": "Au", "relative_intensity": 37, "raman_active": false, "motion": "stretches P–P"}, {"frequency_cm-1": 426, "symmetry": "Au", "relative_intensity": 56, "raman_active": false, "motion": "stretches P–P"}, {"frequency_cm-1": 427, "symmetry": "Ag", "relative_intensity": null, "raman_active": true, "motion": "stretches P–P"}, {"frequency_cm-1": 428, "symmetry": "Ag", "relative_intensity": null, "raman_active": true, "motion": "stretches P–P"}, {"frequency_cm-1": 428, "symmetry": "Au", "relative_intensity": 7, "raman_active": false, "motion": "stretches P–P"}, {"frequency_cm-1": 428, "symmetry": "Ag", "relative_intensity": null, "raman_active": true, "motion": "stretches P–P"}, {"frequency_cm-1": 432, "symmetry": "Au", "relative_intensity": 25, "raman_active": false, "motion": "stretches P–P"}, {"frequency_cm-1": 432, "symmetry": "Ag", "relative_intensity": null, "raman_active": true, "motion": "stretches P–P"}, {"frequency_cm-1": 434, "symmetry": "Ag", "relative_intensity": null, "raman_active": true, "motion": "stretches P–P"}, {"frequency_cm-1": 435, "symmetry": "Au", "relative_intensity": 10, "raman_active": false, "motion": "stretches P–P"}, {"frequency_cm-1": 440, "symmetry": "Au", "relative_intensity": 5, "raman_active": false, "motion": "stretches P–P"}, {"frequency_cm-1": 442, "symmetry": "Ag", "relative_intensity": null, "raman_active": true, "motion": "stretches P–P"}, {"frequency_cm-1": 443, "symmetry": "Au", "relative_intensity": 5, "raman_active": false, "motion": "stretches P–P"}, {"frequency_cm-1": 444, "symmetry": "Au", "relative_intensity": 6, "raman_active": false, "motion": "stretches P–P"}, {"frequency_cm-1": 446, "symmetry": "Ag", "relative_intensity": null, "raman_active": true, "motion": "stretches P–P"}, {"frequency_cm-1": 446, "symmetry": "Au", "relative_intensity": 4, "raman_active": false, "motion": "stretches P–P"}, {"frequency_cm-1": 447, "symmetry": "Au", "relative_intensity": 6, "raman_active": false, "motion": "stretches P–P"}, {"frequency_cm-1": 448, "symmetry": "Ag", "relative_intensity": null, "raman_active": true, "motion": "stretches P–P"}, {"frequency_cm-1": 451, "symmetry": "Ag", "relative_intensity": null, "raman_active": true, "motion": "stretches P–P"}, {"frequency_cm-1": 453, "symmetry": "Ag", "relative_intensity": null, "raman_active": true, "motion": "stretches P–P"}, {"frequency_cm-1": 455, "symmetry": "Au", "relative_intensity": 0, "raman_active": false, "motion": "stretches P–P"}, {"frequency_cm-1": 455, "symmetry": "Au", "relative_intensity": 1, "raman_active": false, "motion": "stretches P–P"}, {"frequency_cm-1": 457, "symmetry": "Ag", "relative_intensity": null, "raman_active": true, "motion": "stretches P–P"}, {"frequency_cm-1": 461, "symmetry": "Au", "relative_intensity": 7, "raman_active": false, "motion": "stretches P–P"}, {"frequency_cm-1": 461, "symmetry": "Ag", "relative_intensity": null, "raman_active": true, "motion": "stretches P–P"}, {"frequency_cm-1": 464, "symmetry": "Au", "relative_intensity": 5, "raman_active": false, "motion": "stretches P–P"}, {"frequency_cm-1": 465, "symmetry": "Ag", "relative_intensity": null, "raman_active": true, "motion": "stretches P–P"}, {"frequency_cm-1": 467, "symmetry": "Ag", "relative_intensity": null, "raman_active": true, "motion": "stretches P–P"}, {"frequency_cm-1": 471, "symmetry": "Ag", "relative_intensity": null, "raman_active": true, "motion": "stretches P–P"}, {"frequency_cm-1": 473, "symmetry": "Au", "relative_intensity": 20, "raman_active": false, "motion": "stretches P–P"}, {"frequency_cm-1": 476, "symmetry": "Au", "relative_intensity": 8, "raman_active": false, "motion": "stretches P–P"}, {"frequency_cm-1": 476, "symmetry": "Ag", "relative_intensity": null, "raman_active": true, "motion": "stretches P–P"}]}, "ground_state": {"method": "r²SCAN+rVV10", "program": "dft", "energy_above_hull_meV_per_atom": 0, "magnetic_order": "none"}, "notes_on_the_results": {"notes": ["The second strongest line, at 259 cm⁻¹, is 82% as strong as the strongest, so a small error could make them change places.", "The lines are at their harmonic, transverse frequencies. Stability away from Γ wasn't calculated. Intensities are areas, averaged over directions and for a mole of the formula as it's written. A relative one has the largest as 100, and is null where symmetry forbids the line."]}, "run_times": {"this_property": ["r²SCAN+rVV10 finite-difference Γ-point phonons with their ground state (42 atoms, 24 k-points): 30 min on 16 vCPUs (AMD EPYC).", "r²SCAN DFPT permittivity and Born charges with their ground state (42 atoms, 24 k-points, further k-points of its own for the field's response): 2.6 min on 16 vCPUs (AMD EPYC).", "Together these used 8.8 vCPU-hours."]}}